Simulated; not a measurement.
{"fragment": "MoI4", "formula": "MoI4", "covered_by": "I*, 8 in the cell, or 5.9 a nm²", "face": "Mo₃Si(110)", "about": "Part of a network of reactions for the thermal atomic layer deposition of Mo3Si on itself. The slab was cut from the crystal at rev-vdW-DF2's lattice (a = 4.891 Å), and is 6.7 Å thick, with its lowest 44% of atoms held and Si outermost. In rev-vdW-DF2 it had the lowest surface energy of 15 endings of 5 low-index faces that aren't polar, each in its smallest cell, at chemical potentials midway between those of the film's equilibria with its two neighbouring solids. In rev-vdW-DF2's tests of this slab with Cl, CO and an adatom, a finer k-mesh than the energies' moved an energy of adsorption by up to 0.008 eV (0.5%), a wider cell (where the site was the same) by 0.005 eV (0.3%), and more held layers by 0.05 eV (3.1%), where the percentages are of those energies' mean size.", "method": "Plane-wave PAW DFT in our DFT code. rev-vdW-DF2 made the structures and vibrations, from starts that learned potentials proposed, and r²SCAN+rVV10, optB88-vdW and RPBE are single points on those structures. optB88-vdW is close kin to rev-vdW-DF2, so their agreement shows little. RPBE has no dispersion, so it binds large fragments too weakly, to the slab and to each other. A star marks what is adsorbed. Energies are electronic, with no zero-point energy unless they say so. PET-MAD ran with D3 dispersion. The slab is Mo48Si24, with its lowest 32 atoms held, in a cell of 1.35 nm² by 27.5 Å, with a dipole correction. Its k-mesh is 2×2 shifted for structures and 3×3 shifted for energies, which are extrapolated from a Gaussian smearing of 0.2 eV. Each energy had a search for lower electronic states. rev-vdW-DF2's also tested for a magnet, and the other methods have spin only where it found one. In a bond or a structure the slab's atoms are marked (s) and the layer's (l), and z is from the slab's highest atom under the layer alone. Atoms count as bonded within 1.22 times the sum of their covalent radii plus 0.1 Å, and hollows of different stacking aren't told apart. Wavenumbers are with the slab held still, so by the reduced mass the stretch of a bond to one of its atoms is too low, by up to about half where that atom is much the lighter. The layer is held still too, so the stretch of a heavy atom's bond to one of its light atoms can be several times too low. The layer's copies are spectators, and whatever the equation names is added to them. Every structure has that same count, which stay whole on the slab but are arranged anew, and its energy is taken against the layer alone, as its own search arranged it, which needn't be the lowest way. What is added can squeeze the spectators into the rest of a small cell, which can cost more than on a wide face at this coverage. Only a metal atom that is added, bare or in a complex, may bond to spectators, and not if one of its ligands is their like. Any other bond to one counts as another species, and so as another step. Whether such a layer would form, or last at a process's temperature, isn't tested here.", "the_layer_alone_in_rev-vdW-DF2": {"copies_by_their_bonds": {"I to 1 Mo and 1 Si": 8}}, "known_errors": ["Against 9 binding energies of H, O and small molecules on Ru, Rh and Ir, derived from measurements, the mean absolute error was 0.33 eV (29% of the mean size) in rev-vdW-DF2, 0.49 (43%) in r²SCAN+rVV10, 0.33 (29%) in optB88-vdW and 0.29 (25%) in RPBE. In rev-vdW-DF2, all of them were too strong. RPBE's error is mostly that of NH₃ and two alkanes, which it binds too weakly or not at all. In rev-vdW-DF2, 7 differences between them of over 0.2 eV (0.61 on average) were 25% off, and 100% had the right sign. So rev-vdW-DF2 missed our pass mark (0.2 eV and 25%, with differences under 50% off and 85% right in sign). Trends between faces are barely tested. No measured case had a halogen, a precursor or a large ligand, or was on Mo or a compound.", "In all 26 whole reactions that were checked against tabulated enthalpies (of metal halides, carbonyls and RuO₄), all four methods put the way from the gaseous precursor to the film too far uphill, by a mean 1.6 to 1.9 eV a molecule (47% to 57% of the mean size). Their spread doesn't show this error, and how it's shared among the steps is unknown.", "That check is of clean faces. Among spectators only two values were checked, water's binding among O on Ru and CO's barrier to burning among O on Rh (with 0.44 of a layer, against the measured 0.5), and the mean absolute error was 0.18 eV (20% of the mean size) in rev-vdW-DF2, 0.33 (37%) in r²SCAN+rVV10, 0.18 (21%) in optB88-vdW and 0.27 (30%) in RPBE. These are too few for a pass.", "A lower arrangement may exist. A fragment that is no step's reactant has seldom had such a start.", "Of 161 random states and tops on covered faces, a search twice as long from another seed found one lower by over 0.1 eV for 29 (18%), by 1.12 eV at most, and only a higher one for 25. It found one for 1 of the 2 that had none.", "In 14 random cases with no spin in the narrower cells, VASP's r²SCAN+rVV10 gave the saddles' heights over their two ends within 0.008 eV of this program's on average (1.0% of their mean size), and 0.04 eV at worst."], "search": "The learned potential PET-MAD relaxed 56 starts, and then 32 changes to the lowest. The starts brought the free molecule down onto the layer or into a hole in it, or took its poses from the clean face, so a lower form may lie behind a barrier. Some were set aside, as two spectators came within bonding distance (24 starts); it bonded to a spectator (11 starts). Another learned potential relaxed the lowest again. DFT relaxed 3 of the proposed structures.", "reaction": "MoI4(g) → MoI4*", "its_energy_eV": {"covered": {"rev-vdW-DF2": -0.52, "r²SCAN+rVV10": -0.6, "optB88-vdW": -0.69, "RPBE": 0.27, "range": "0.96 eV, 185% of their mean size (0.17 eV without RPBE)", "signs": "differ, but only by RPBE's"}, "clean": {"rev-vdW-DF2": -4.06, "r²SCAN+rVV10": -3.8, "optB88-vdW": -3.94, "RPBE": -2.04}}, "rise_from_the_clean_face_eV": {"rev-vdW-DF2": 3.53, "r²SCAN+rVV10": 3.21, "optB88-vdW": 3.25, "RPBE": 2.31, "range": "1.22 eV, 40% of their mean size (0.32 eV without RPBE)", "signs": "agree"}, "in_rev-vdW-DF2": {"bonded": "it lies clear of the slab", "bonded_on_the_clean_face": "Mo to 1 Mo and 1 Si; I to 1 Si (×2); I to 1 Mo (×2)", "bonds_to_the_slab_Å": "none, and the nearest contact is 5.42 Å", "own_bonds_Å": {"Mo1–I2": 2.59, "Mo1–I3": 2.58, "Mo1–I4": 2.58, "Mo1–I5": 2.58}, "bader_charge_e": 0.0, "bader_charges_e": {"Mo1": 1.08, "I2": -0.27, "I3": -0.27, "I4": -0.26, "I5": -0.27}, "work_function_eV": {"the_layer_alone": 4.83, "with_it": 4.82}, "moment_of_the_cell_μB": 1.99, "wavenumbers_cm-1": "6 7 13 16 20 22 44 45 48 51 51 161 251 252 259", "to_the_nearest_spectators_Å": ["I4–I(l) 3.97", "I2–I(l) 3.97", "I4–I(l) 4.12"], "structure_Å": "Mo1 0.00 0.00 6.31; I2 2.45 -0.21 5.51; I3 -0.08 -0.09 8.89; I4 -1.37 -1.94 5.31; I5 -1.02 2.22 5.47; I(l) -3.05 -0.25 2.14; I(l) 1.03 1.25 2.11; I(l) 0.99 -3.11 2.14"}, "notes": ["MoI4* is bound differently on the clean face (Mo to 1 Mo and 1 Si; I to 1 Si (×2); I to 1 Mo (×2)), so the two faces' values are of unlike states."], "doubts": ["Some of these results are doubtful; see the notes after them."], "notes_on_the_results": {"doubts": ["On PET-MAD 28 of 64 starts of MoI4* on the clean face broke up, so it may split as it lands. Its state is only the lowest that stayed whole."]}, "run_times": ["a search for a fragment's layers with the learned potential PET-MAD (84 atoms): 1,198 s on 16 vCPUs (AMD EPYC).", "anneals by molecular dynamics, and relaxations with a learned potential, and not DFT (80 atoms): 90 s on one shared H100.", "relaxations with a learned potential, and not DFT, 2 runs (80 to 85 atoms): 1 s each on one shared H100.", "rev-vdW-DF2 relaxation of a slab in our DFT code, 6 runs (80 to 85 atoms): 91 to 389 s each on 16 vCPUs (AMD EPYC).", "rev-vdW-DF2 single point on a slab in our DFT code, with a search for lower electronic states, 4 runs (80 to 85 atoms): 63 to 412 s each on 16 vCPUs (AMD EPYC, Intel Xeon).", "a search for a fragment's poses with the learned potential PET-MAD (77 atoms): 447 s on 16 vCPUs (AMD EPYC).", "a search for a fragment's poses among spectators with the learned potential PET-MAD (85 atoms): 356 s on 16 vCPUs (Intel Xeon).", "r²SCAN+rVV10 single point on a slab in our DFT code, with a search for lower electronic states, 2 runs (80 to 85 atoms): 249 to 422 s each on 16 vCPUs (AMD EPYC).", "optB88-vdW single point on a slab in our DFT code, with a search for lower electronic states, 2 runs (80 to 85 atoms): 54 to 935 s each on 16 vCPUs (AMD EPYC, Intel Xeon).", "RPBE single point on a slab in our DFT code, with a search for lower electronic states, 2 runs (80 to 85 atoms): 48 to 269 s each on 16 vCPUs (AMD EPYC).", "rev-vdW-DF2 force constants of an adsorbate by finite differences in our DFT code (85 atoms): 1,574 s on 16 vCPUs (Intel Xeon)."]}